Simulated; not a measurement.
{"formula": "Ba3NiRu2O9", "space_group": "P6_3/mmc", "property": "altermagnetism and spin splitting", "method": {"name": "r²SCAN+U (U = 2.4 eV on Ni)", "program": "dft", "known_error": "Its classing of a given order agreed with a second analysis for all 137 antiferromagnets in our tests, so it is as sure as the calculated order and structure."}, "notes": ["These values belong to the calculated collinear order, which may well not be the real one, and another order would have others.", "The remaining notes are on the crystal's structure and ground state.", "A non-collinear magnetic order, of which none was calculated, may be lower.", "r²SCAN+U can choose the wrong magnetic order, or give one to a crystal that really has none."], "caution": "The crystal's structure or ground state is in some doubt; see the notes after the results.", "values": {"is_altermagnet": false, "largest_spin_moment_within_a_sphere_μB": 1.72, "best_other_order_less_best_altermagnet_meV_per_magnetic_atom": -3.3}, "structure": {"cell": {"a": 5.757, "c": 14.155}, "sites": [["Ba", "2b", 0, 0, 0.25], ["Ba", "4f", "1/3", "2/3", 0.0889], ["Ni", "2a", 0, 0, 0], ["Ru", "4f", "1/3", "2/3", 0.6538], ["O", "6h", 0.5163, 0.0326, 0.25], ["O", "12k", 0.1708, 0.3416, 0.5832]], "relaxed_in": "r²SCAN+U (U = 2.4 eV on Ni)", "starting_structure": "a calculated one from the Materials Project"}, "ground_state": {"method": "r²SCAN+U", "program": "dft", "energy_above_hull_meV_per_atom": 0, "magnetic_order": "antiferromagnetic"}, "notes_on_the_results": {"notes": ["In the calculated order, spins are opposed in all of the Ru–Ru pairs at 2.72 Å. The real crystal's pattern can be another.", "It isn't an altermagnet, since a translation takes one spin's atoms to the other's, which makes the two spins' bands the same at every k-point. Of the orders that were searched, the best altermagnet lies 3.3 meV per Ni or Ru atom higher.", "The remaining notes are on the crystal's structure and ground state.", "In its magnetic order, a distortion shifts atoms by up to 0.05 Å, which is averaged out in the structure that is given.", "The crystal has moments on Ru, which has no U, and in our tests on such compounds the gap in r²SCAN+U was typically a third of HSE06's.", "The ground state leaves out spin–orbit coupling, which is strong on Ru, and can change or remove the moments, and with them the order and any gap."]}}